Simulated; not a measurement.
{"formula": "Rb2NbF6", "space_group": "P-3m1", "property": "dielectric response", "method": {"name": "r²SCAN finite displacements for the vibrations and the Born charges, by forces and Berry phases, and HSE06 perturbation theory for the electronic permittivity, at 0 K, in its magnetic order", "program": "dft", "known_error": "In our tests of this method on magnetic insulators in which HSE06 gave a value, most of them with a U, the electronic permittivity was typically 5% from the measured one (12 crystals, whose mean errors reached 10%), and the static one typically 7% (15, many measured at room temperature, whose mean errors reached 21%), but no tested crystal had a moment on a 4d or 5d metal."}, "notes": ["Perturbation theory here doesn't take r²SCAN with spin, so the electronic permittivity is HSE06's, on the same structure.", "The indices and the reflectance, at normal incidence, hold well below the gap and above the vibrations, and the polarisability is by Clausius and Mossotti's relation. A single permittivity is a mean over directions, and the single index and the reflectance follow from the mean electronic permittivity. The principal indices are listed lowest first, and the birefringence is their spread.", "Tensors have x along a and y in the plane of a and b, and a Born tensor is that of the atom at its site's listed position, with a row for each direction of the field.", "The listed frequencies are harmonic, at Γ and transverse, with each degenerate set given once. Stability away from Γ wasn't calculated.", "The remaining notes are on the crystal's structure and ground state.", "r²SCAN can choose the wrong magnetic order, or give one to a crystal that really has none."], "caution": "Some of these results are doubtful; see the notes after them.", "structure": {"cell": {"a": 6.148, "c": 4.616}, "sites": [["Rb", "2d", "1/3", "2/3", 0.297], ["Nb", "1a", 0, 0, 0], ["F", "6i", 0.1605, 0.8395, 0.7807]], "relaxed_in": "r²SCAN", "starting_structure": "a measured one from the Crystallography Open Database"}, "values": {"static_permittivity": 7.1, "electronic_permittivity": 2.18, "ionic_permittivity": 4.92, "refractive_index": 1.48, "principal_refractive_indices": [1.465, 1.481, 1.481], "birefringence": 0.016, "reflectance_below_the_gap": 0.037, "electronic_polarisability_Å3_per_formula_unit": 10.2, "static_permittivity_tensor": [[7.73, 0, 0], [0, 7.73, 0], [0, 0, 5.83]], "electronic_permittivity_tensor": [[2.19, 0, 0], [0, 2.19, 0], [0, 0, 2.15]], "born_charges_e": [{"site": "Rb", "mean": 1.28, "tensor": [[1.28, 0, 0], [0, 1.28, 0], [0, 0, 1.29]]}, {"site": "Nb", "mean": 4.18, "tensor": [[4.46, 0, 0], [0, 4.46, 0], [0, 0, 3.61]]}, {"site": "F", "mean": -1.12, "tensor": [[-1.36, 0.34, 0.45], [0.34, -0.98, -0.26], [0.52, -0.3, -1.03]]}], "infrared_active_frequencies_cm-1": [89, 95, 149, 192, 260, 487, 520], "permittivity_that_each_adds": [2.99, 0.73, 0.04, 0.28, 0.18, 0.22, 0.49], "other_optical_frequencies_cm-1": [39, 80, 83, 87, 177, 240, 241, 337, 588], "highest_polar_longitudinal_frequency_cm-1": 607}, "ground_state": {"method": "r²SCAN", "program": "dft", "energy_above_hull_meV_per_atom": 0, "magnetic_order": "antiferromagnetic"}, "notes_on_the_results": {"notes": ["Of the 4.92 that the ions add to the mean permittivity, 2.99 comes from the vibration at 89 cm⁻¹ (kinetic energy 51% Rb, 38% F and 11% Nb), 0.73 from that at 95 cm⁻¹ (55% Rb, 23% Nb and 22% F) and 0.49 from that at 520 cm⁻¹ (68% F and 32% Nb). The polar vibrations' mean frequency, weighted by what each adds and taken over inverse squares, is 102 cm⁻¹.", "The lowest optical vibration's kinetic energy is 100% F, and the highest one's 100% F.", "Where the gap without exact exchange is narrow or closed, as it is here, HSE06's electronic permittivity can be far off.", "The structure's symmetry forbids piezoelectricity.", "For comparison, the crystal was relaxed again and calculated wholly in PBEsol, with a U of 3.5 eV on Nb. Its volume there is 0.7% larger. Its gap on the k-mesh is then 2.16 eV. That gives a mean electronic permittivity of 2.30 and a static one of 9.19, with the lowest vibration at 20i cm⁻¹. That relaxation, and any run in PBEsol with phonons or Berry phases, count in this record's times, but not in its values.", "The remaining notes are on the crystal's structure and ground state.", "Learned potentials relaxed some other structures of this formula and put them higher, and DFT didn't calculate them, so one may still be lower.", "Without a U, the gap in r²SCAN of a compound with moments on an open d shell can be several times too narrow."]}, "run_times": {"this_property": ["r²SCAN finite-difference Γ-point phonons with their ground state (18 atoms, 100 k-points, spin-polarised): 4.1 min on 16 vCPUs (Intel Xeon).", "r²SCAN single point with Berry-phase polarisation, 8 runs (18 atoms, 144 k-points, spin-polarised): 7 to 53 s each on 16 vCPUs, summing to 4.2 min.", "HSE06 single point (18 atoms, 36 k-points, spin-polarised): 15 s on 16 vCPUs (AMD EPYC).", "HSE06 DFPT permittivity and Born charges with their ground state (18 atoms, 36 k-points, further k-points of its own for the field's response, spin-polarised): 5.3 min on 32 vCPUs (Intel Xeon).", "PBEsol+U single point, 5 runs (18 atoms, spin-polarised): from 8 s (18 k-points, light settings) to 17 s (144 k-points) on 4 vCPUs (AMD EPYC), summing to 52 s.", "PBEsol+U search for the lowest filling of the orbitals, 2 runs (18 atoms, 9 k-points, spin-polarised, light settings): 4 to 22 s each on 4 vCPUs (AMD EPYC).", "PBEsol+U relaxation (18 atoms, 36 k-points, spin-polarised, 5 steps): 16 s on 4 vCPUs (AMD EPYC).", "PBEsol+U single point with band energies, 2 runs (18 atoms, 144 k-points, spin-polarised): 13 s (bands at 47 k-points) and 14 s (bands at 48 k-points) on 16 vCPUs (AMD EPYC).", "PBEsol+U DFPT Γ-point phonons, permittivity and Born charges with their ground state (18 atoms, 75 k-points, further k-points of its own for the field's response, spin-polarised): 79 s on 16 vCPUs (Intel Xeon).", "Together these used 5.7 vCPU-hours."]}}